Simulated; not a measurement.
{"material": "amorphous SiO₂/largely crystalline HfO₂ with an oxide layer of 50% Sc and 50% W", "family": "dipole layers between amorphous silica and largely crystalline hafnia", "design": {"dopant": "W", "codopant": "Sc", "share": 50}, "added_cations_1e14_per_cm2": {"Sc": 3.63, "W": 3.63}, "method": "Learned potentials made this structure. NEP89 quenched the two films, and PET-MAD relaxed them, and then, with every mass set to 25 u, melted the middle of the stack at 5000 K, held it at 3200 K for 4.5 ps, cooled it to 1400 K in 9 ps and then to 100 K, and relaxed it. r²SCAN at 500 eV (PAW, Γ point, dipole correction) then relaxed it for up to 12 steps, towards 0.12 eV/Å. Atoms tagged 0 stayed where the potentials put them, and those tagged 2 moved as one body. The undoped stacks' and crystalline oxides' values were calculated beforehand in the DFT code, with the same PAW files. A threshold shift is the vacuum step of a blank, which is the same stack with a layer of HfO₂, less this stack's.", "check_against_measurements": "This method missed its check: for six elements, differences between mean shifts were 0.32 V off, where 0.25 was allowed and predicting no change gives 0.44. That supports a large change's direction, and not its size. The other quantities are unchecked. Measured with Sc alone, in other stacks: −0.05 V for a whole film of its oxide, with fixed charge taken out (Adachi et al., ECS Transactions 11(4), 157, 2007). No measured shift was compared for W.", "limits": "There is no silicon channel, gate metal or fixed charge, and the layer was put at the interface by hand. The potentials have no explicit long-range electrostatics. PET-MAD's energies favour large dipoles more than r²SCAN's do, so it probably exaggerates differences between layers. The slab's free faces can set its gap. The melt's height is fixed by an assumed volume for each oxide, which the added thickness mostly repeats.", "note": "This is one small glass. Its step scatters from glass to glass by 0.6 to 1.2 V, depending on the layer, so only the mean of many is a prediction. A state's shares are as the DFT code divides it among the atoms, and another division would give other shares.", "zero_of_the_shifts": "The blank only adds HfO₂ to HfO₂, which should shift nothing, yet its vacuum step lies 0.26 ± 0.05 V from that of the stack with no layer, for an unknown cause. So the zero of these shifts is unsure by about that much, and those from the blank were mostly more negative than the measured ones. This layer's mean shift is negative from the blank and positive from the stack with no layer, so the calculation doesn't show which way it moves a threshold.", "threshold_shift_of_all_cells_V": {"mean": -0.121, "standard_error": 0.074, "cells": 128, "mean_from_the_stack_with_no_layer": 0.144}, "r2SCAN": {"vacuum_step_hafnia_less_silica_eV": 0.275, "slab_gap_eV": 2.32, "highest_filled_state_shares": {"Si": 0.0, "O": 0.94, "Hf": 0.06, "W": 0.0, "Sc": 0.0}, "lowest_empty_state_shares": {"Si": 0.0, "O": 0.39, "Hf": 0.04, "W": 0.55, "Sc": 0.01}, "threshold_shift_V": -0.672, "largest_force_left_eV_per_angstrom": 0.103, "dopants": {"Sc": {"effective_coordination_number": 4.59, "oxygen_bond_angstrom": 2.066, "share_of_its_oxygens_on_Si": 0.5, "share_of_its_oxygens_on_Hf": 0.55}, "W": {"effective_coordination_number": 4.86, "oxygen_bond_angstrom": 1.864, "share_of_its_oxygens_on_Si": 0.35, "share_of_its_oxygens_on_Hf": 0.6}}, "Si_O_Si_bridges": 40, "oxygens_on_one_Si": 17, "O_O_bonds": 0}, "structure_from_the_learned_potentials": {"cell_angstrom": [10.5, 10.5, 31.0], "elements": "Si O O Si Si Si Si O O Si Si O Si O O O O O O Si O O Si O O O O Si O Si O Si O O O O O O Si O O O Si O Si O Si Si O Si O Si Si O O Si O O O O O O O Si O Si O O O O O O O O O O Hf O O O O O O Hf Hf O Hf Hf Hf Hf O Hf O O Hf Hf Hf O O O O O O Hf Hf O O O O O O O Hf O O Hf O O O O O Hf O Hf O O O O O O O Hf O Hf O Hf Hf O O O Hf O Hf Hf W O Sc Sc W O O O Sc O O O O O O O O O O W O Sc W O O O", "tags": "11100111110010101000110110011010100010101011100001110010100110110111010111121121121111111211121121112122112111212211122121112212122112112111221111111111111111111111111111", "positions_angstrom": [[6.202, 6.927, 16.347], [3.36, 5.873, 13.082], [3.25, 7.5, 10.71], [3.596, 3.694, 6.762], [5.059, 10.08, 8.581], [8.708, 4.415, 11.907], [3.621, 6.094, 11.433], [0.514, 1.36, 12.058], [4.518, 4.202, 15.587], [2.187, 1.953, 17.643], [6.963, 6.134, 8.349], [6.933, 4.547, 8.639], [0.38, 10.391, 11.346], [4.485, 0.013, 5.371], [8.13, 3.457, 10.791], [4.47, 0.942, 7.885], [6.271, 2.754, 18.188], [0.477, 1.61, 8.028], [4.698, 9.013, 7.434], [1.615, 8.083, 7.22], [4.315, 5.029, 10.42], [10.344, 5.871, 9.479], [4.222, 6.594, 6.714], [2.47, 2.836, 13.224], [10.328, 4.408, 11.638], [10.227, 4.294, 7.371], [6.672, 10.283, 8.748], [3.357, 9.065, 11.054], [1.868, 9.719, 11.237], [5.058, 1.201, 6.368], [0.19, 3.234, 14.102], [3.952, 9.093, 5.97], [10.169, 0.036, 9.898], [4.401, 7.62, 5.434], [2.312, 8.982, 6.011], [0.42, 6.954, 7.148], [6.024, 8.52, 16.835], [8.428, 6.353, 7.646], [4.34, 3.519, 9.867], [5.656, 6.439, 7.457], [8.721, 8.17, 14.524], [4.059, 3.789, 8.309], [4.86, 10.109, 13.473], [3.472, 2.587, 10.888], [7.202, 3.237, 9.517], [4.502, 2.638, 5.917], [7.608, 0.792, 7.849], [0.862, 3.185, 7.845], [8.03, 2.126, 8.72], [6.877, 6.917, 11.341], [4.068, 9.784, 14.816], [0.781, 4.862, 10.344], [9.959, 5.845, 7.887], [2.048, 3.235, 6.745], [7.444, 8.336, 11.896], [10.395, 0.1, 8.282], [6.854, 6.985, 9.724], [1.39, 3.783, 9.272], [3.802, 5.15, 6.113], [4.222, 9.818, 9.912], [4.275, 9.097, 12.369], [8.996, 0.065, 7.42], [1.168, 0.896, 16.954], [3.932, 2.52, 12.466], [0.916, 9.347, 8.021], [1.061, 1.997, 13.465], [5.758, 2.728, 9.97], [8.296, 3.766, 13.343], [6.688, 1.162, 6.533], [1.965, 5.44, 11.259], [2.917, 7.122, 7.629], [8.006, 5.85, 11.838], [3.727, 7.699, 22.264], [6.644, 2.158, 20.835], [5.455, 7.26, 19.165], [6.796, 0.324, 25.629], [6.732, 10.371, 17.442], [6.28, 6.588, 14.812], [8.726, 6.101, 23.989], [4.257, 2.78, 21.315], [9.818, 9.469, 12.21], [9.99, 4.06, 23.248], [3.749, 9.792, 17.476], [6.914, 10.394, 20.827], [0.56, 4.166, 19.395], [6.489, 9.913, 13.665], [5.226, 3.813, 19.873], [5.157, 7.104, 21.18], [0.252, 2.407, 22.291], [5.323, 5.901, 24.498], [9.153, 7.591, 21.925], [5.623, 2.388, 22.772], [8.882, 10.177, 21.014], [3.636, 9.492, 24.457], [1.163, 7.42, 19.308], [10.34, 6.088, 22.633], [7.662, 7.679, 23.283], [3.711, 0.033, 21.565], [0.722, 8.928, 15.668], [1.703, 5.646, 15.598], [6.708, 4.902, 25.472], [7.05, 3.556, 15.734], [0.428, 7.602, 23.753], [5.556, 9.943, 24.438], [8.528, 6.214, 18.765], [6.528, 8.569, 21.643], [7.47, 2.767, 23.539], [6.221, 6.196, 22.668], [10.328, 5.885, 20.294], [1.53, 3.623, 21.038], [2.048, 2.564, 23.374], [9.744, 2.732, 20.499], [2.8, 0.636, 23.201], [6.121, 7.971, 24.609], [7.962, 0.829, 18.898], [10.07, 0.214, 15.768], [10.269, 6.802, 17.738], [6.441, 0.356, 22.821], [4.682, 4.188, 23.475], [4.632, 6.566, 16.865], [3.569, 6.632, 25.001], [2.984, 4.205, 22.338], [9.241, 4.167, 18.413], [0.112, 6.966, 15.577], [8.604, 9.358, 23.9], [9.948, 0.892, 23.344], [4.472, 1.08, 12.929], [8.96, 2.488, 25.578], [3.243, 8.324, 19.686], [1.896, 5.727, 22.966], [4.516, 1.378, 24.025], [2.304, 10.233, 20.188], [5.79, 9.95, 19.14], [8.238, 1.016, 24.459], [1.12, 0.661, 21.469], [10.265, 9.364, 22.542], [8.362, 4.143, 24.674], [0.825, 9.39, 18.777], [8.677, 9.912, 16.969], [8.367, 8.099, 19.219], [2.519, 7.759, 23.756], [1.514, 9.691, 23.505], [8.076, 2.838, 19.428], [2.902, 5.328, 17.157], [5.22, 2.878, 16.638], [0.207, 6.486, 13.696], [1.419, 5.066, 13.413], [9.386, 9.724, 19.058], [8.266, 9.308, 13.299], [1.251, 0.74, 14.458], [9.334, 2.157, 16.115], [4.23, 5.263, 20.827], [2.495, 10.069, 15.828], [9.364, 5.107, 15.686], [2.563, 7.43, 17.517], [3.545, 1.937, 16.666], [8.865, 0.356, 14.137], [4.254, 3.974, 18.08], [7.323, 6.209, 17.224], [5.445, 6.511, 11.985], [2.548, 1.416, 19.102], [2.056, 5.548, 18.988], [1.051, 8.417, 21.079], [4.243, 8.165, 18.082], [7.077, 4.684, 19.866], [5.172, 5.324, 13.754], [8.764, 3.566, 15.139], [5.924, 1.233, 16.163], [5.038, 3.592, 12.862], [1.595, 3.473, 17.655]]}, "structure_after_r2SCAN": {"cell_angstrom": [10.5, 10.5, 31.0], "elements": "Si O O Si Si Si Si O O Si Si O Si O O O O O O Si O O Si O O O O Si O Si O Si O O O O O O Si O O O Si O Si O Si Si O Si O Si Si O O Si O O O O O O O Si O Si O O O O O O O O O O Hf O O O O O O Hf Hf O Hf Hf Hf Hf O Hf O O Hf Hf Hf O O O O O O Hf Hf O O O O O O O Hf O O Hf O O O O O Hf O Hf O O O O O O O Hf O Hf O Hf Hf O O O Hf O Hf Hf W O Sc Sc W O O O Sc O O O O O O O O O O W O Sc W O O O", "tags": "11100111110010101000110110011010100010101011100001110010100110110111010111121121121111111211121121112122112111212211122121112212122112112111221111111111111111111111111111", "positions_angstrom": [[6.335, 7.14, 16.341], [3.442, 5.919, 13.074], [3.308, 7.527, 10.72], [3.596, 3.694, 6.762], [5.059, 10.08, 8.581], [8.759, 4.456, 11.881], [3.695, 6.119, 11.429], [0.596, 1.424, 12.03], [4.614, 4.423, 15.651], [2.311, 2.142, 17.653], [6.963, 6.134, 8.349], [6.933, 4.547, 8.639], [0.431, 10.441, 11.346], [4.485, 0.013, 5.371], [8.15, 3.485, 10.788], [4.47, 0.942, 7.885], [6.465, 3.083, 18.214], [0.477, 1.61, 8.028], [4.698, 9.013, 7.434], [1.615, 8.083, 7.22], [4.395, 5.069, 10.401], [10.377, 5.884, 9.47], [4.222, 6.594, 6.714], [2.554, 2.888, 13.247], [10.373, 4.433, 11.617], [10.227, 4.294, 7.371], [6.672, 10.283, 8.748], [3.393, 9.089, 11.078], [1.904, 9.741, 11.241], [5.058, 1.201, 6.368], [0.265, 3.288, 14.088], [3.952, 9.093, 5.97], [10.201, 0.056, 9.903], [4.401, 7.62, 5.434], [2.312, 8.982, 6.011], [0.42, 6.954, 7.148], [6.176, 8.731, 16.836], [8.428, 6.353, 7.646], [4.373, 3.552, 9.864], [5.656, 6.439, 7.457], [8.773, 8.215, 14.514], [4.059, 3.789, 8.309], [4.915, 10.177, 13.467], [3.503, 2.661, 10.91], [7.216, 3.244, 9.522], [4.502, 2.638, 5.917], [7.608, 0.792, 7.849], [0.862, 3.185, 7.845], [8.03, 2.126, 8.72], [6.947, 6.972, 11.329], [4.122, 9.906, 14.82], [0.83, 4.889, 10.342], [9.959, 5.845, 7.887], [2.048, 3.235, 6.745], [7.514, 8.387, 11.886], [10.395, 0.1, 8.282], [6.877, 7.012, 9.708], [1.39, 3.783, 9.272], [3.802, 5.15, 6.113], [4.238, 9.837, 9.92], [4.308, 9.143, 12.391], [8.996, 0.065, 7.42], [1.328, 1.096, 16.892], [4.007, 2.588, 12.476], [0.916, 9.347, 8.021], [1.14, 2.052, 13.447], [5.775, 2.728, 9.971], [8.371, 3.846, 13.334], [6.688, 1.162, 6.533], [2.035, 5.451, 11.242], [2.917, 7.122, 7.629], [8.085, 5.902, 11.792], [3.899, 8.007, 22.294], [6.813, 2.485, 20.877], [5.624, 7.544, 19.201], [6.971, 0.637, 25.674], [6.882, 10.568, 17.491], [6.322, 6.772, 14.807], [8.9, 6.414, 24.033], [4.425, 3.072, 21.367], [9.878, 9.544, 12.237], [10.165, 4.373, 23.292], [3.945, 10.004, 17.479], [7.077, 10.706, 20.885], [0.74, 4.425, 19.431], [6.539, 9.974, 13.656], [5.407, 4.104, 19.93], [5.336, 7.406, 21.23], [0.427, 2.72, 22.346], [5.498, 6.214, 24.543], [9.336, 7.899, 21.978], [5.793, 2.716, 22.835], [9.036, 10.469, 21.056], [3.811, 9.805, 24.501], [1.277, 7.663, 19.298], [10.509, 6.398, 22.687], [7.837, 7.992, 23.327], [3.862, 0.305, 21.602], [0.781, 9.045, 15.689], [1.828, 5.792, 15.61], [6.883, 5.215, 25.517], [7.137, 3.754, 15.707], [0.603, 7.915, 23.797], [5.731, 10.256, 24.483], [8.656, 6.413, 18.776], [6.7, 8.878, 21.683], [7.644, 3.08, 23.584], [6.396, 6.505, 22.708], [10.512, 6.158, 20.317], [1.714, 3.922, 21.08], [2.222, 2.877, 23.418], [9.918, 3.018, 20.552], [2.975, 0.949, 23.246], [6.296, 8.284, 24.653], [8.13, 1.108, 18.92], [10.169, 0.35, 15.772], [10.435, 6.954, 17.723], [6.616, 0.669, 22.866], [4.856, 4.501, 23.52], [4.798, 6.761, 16.926], [3.744, 6.945, 25.045], [3.152, 4.514, 22.386], [9.421, 4.4, 18.438], [0.216, 7.074, 15.585], [8.779, 9.671, 23.945], [10.123, 1.205, 23.388], [4.563, 1.139, 12.876], [9.135, 2.801, 25.623], [3.356, 8.546, 19.674], [2.071, 6.04, 23.011], [4.691, 1.691, 24.07], [2.417, 10.451, 20.278], [5.984, 10.228, 19.201], [8.413, 1.33, 24.504], [1.288, 0.974, 21.53], [10.431, 9.68, 22.604], [8.537, 4.456, 24.718], [0.96, 9.619, 18.744], [8.82, 10.102, 17.032], [8.617, 8.296, 19.255], [2.694, 8.073, 23.801], [1.689, 10.004, 23.549], [8.262, 3.093, 19.472], [3.052, 5.525, 17.162], [5.361, 3.107, 16.716], [0.331, 6.578, 13.692], [1.517, 5.139, 13.452], [9.54, 9.98, 19.105], [8.32, 9.373, 13.305], [1.327, 0.786, 14.424], [9.402, 2.292, 16.126], [4.428, 5.557, 20.884], [2.566, 10.13, 15.883], [9.5, 5.219, 15.664], [2.712, 7.658, 17.469], [3.712, 2.163, 16.752], [8.919, 0.407, 14.179], [4.396, 4.206, 18.146], [7.494, 6.449, 17.195], [5.519, 6.552, 11.978], [2.61, 1.592, 19.119], [2.223, 5.803, 18.985], [1.196, 8.745, 21.071], [4.378, 8.369, 18.103], [7.277, 4.993, 19.885], [5.266, 5.414, 13.783], [8.86, 3.689, 15.127], [6.08, 1.464, 16.259], [5.102, 3.666, 12.887], [1.74, 3.673, 17.688]]}, "run_times": ["melt and quench of 2 cells with the learned potential PET-MAD, 64 runs (170 atoms): 4,254 to 5,451 s each on 4 vCPUs (AMD EPYC).", "r²SCAN relaxation, 128 runs (170 atoms): 150 to 1,060 s each on 16 vCPUs (AMD EPYC, Intel Xeon).", "HSE06 single point, 4 runs (170 atoms): 448 to 1,343 s each on 16 vCPUs (AMD EPYC, Intel Xeon)."]}